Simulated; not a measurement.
{"material": "amorphous SiO₂/largely crystalline HfO₂ with an oxide layer of 75% Lu and 25% Gd", "family": "dipole layers between amorphous silica and largely crystalline hafnia", "design": {"dopant": "Lu", "codopant": "Gd", "share": 25}, "added_cations_1e14_per_cm2": {"Gd": 1.81, "Lu": 5.44}, "method": "Learned potentials made this structure. NEP89 quenched the two films, and PET-MAD relaxed them, and then, with every mass set to 25 u, melted the middle of the stack at 5000 K, held it at 3200 K for 4.5 ps, cooled it to 1400 K in 9 ps and then to 100 K, and relaxed it. r²SCAN in VASP at 420 eV (PAW, Γ point, dipole correction) then relaxed it for up to 12 steps, towards 0.12 eV/Å. Atoms tagged 0 stayed where the potentials put them, and those tagged 2 moved as one body. A threshold shift is the vacuum step of a blank, which is the same stack with a layer of HfO₂, less this stack's. The learned potential is poor for open 4f shells, so it melted Y in place of Gd, and only the DFT relaxation tells the two apart. There Gd is trivalent, with its 4f electrons held in the core, so their levels are left out of the gap. Our DFT code has no PAW file of Eu, Gd or Yb with 4f in the core, so VASP calculated these cells. The undoped ones are our DFT code's.", "check_against_measurements": "This method missed its check: for six elements, differences between mean shifts were 0.32 V off, where 0.25 was allowed and predicting no change gives 0.44. That supports a large change's direction, and not its size. The other quantities are unchecked. Measured with Gd alone, in other stacks: about −0.35 V from a cap of unknown dose, though +0.11 V without the gate's silicon overlayer (Caraveo-Frescas et al., Applied Physics Letters, 2012). No measured shift was compared for Lu.", "limits": "There is no silicon channel, gate metal or fixed charge, and the layer was put at the interface by hand. The potentials have no explicit long-range electrostatics. PET-MAD's energies favour large dipoles more than r²SCAN's do, so it probably exaggerates differences between layers. The slab's free faces can set its gap. The melt's height is fixed by an assumed volume for each oxide, which the added thickness mostly repeats.", "note": "This is one small glass. Its step scatters from glass to glass by 0.6 to 1.2 V, depending on the layer, so only the mean of many is a prediction. A state's shares are of its weight inside VASP's PAW spheres, and another division would give other shares.", "zero_of_the_shifts": "The blank only adds HfO₂ to HfO₂, which should shift nothing, yet its vacuum step lies 0.26 ± 0.05 V from that of the stack with no layer, for an unknown cause. So the zero of these shifts is unsure by about that much, and those from the blank were mostly more negative than the measured ones.", "threshold_shift_of_all_cells_V": {"mean": -0.373, "standard_error": 0.072, "cells": 128, "mean_from_the_stack_with_no_layer": -0.108}, "r2SCAN": {"vacuum_step_hafnia_less_silica_eV": -2.131, "slab_gap_eV": 3.742, "highest_filled_state_shares": {"Si": 0.0, "O": 0.93, "Hf": 0.01, "Lu": 0.05, "Gd": 0.01}, "lowest_empty_state_shares": {"Si": 0.0, "O": 0.15, "Hf": 0.85, "Lu": 0.0, "Gd": 0.0}, "threshold_shift_V": -0.174, "largest_force_left_eV_per_angstrom": 0.272, "dopants": {"Gd": {"effective_coordination_number": 4.24, "oxygen_bond_angstrom": 2.207, "share_of_its_oxygens_on_Si": 0.88, "share_of_its_oxygens_on_Hf": 0.0}, "Lu": {"effective_coordination_number": 5.22, "oxygen_bond_angstrom": 2.194, "share_of_its_oxygens_on_Si": 0.63, "share_of_its_oxygens_on_Hf": 0.52}}, "Si_O_Si_bridges": 37, "oxygens_on_one_Si": 22, "O_O_bonds": 0}, "structure_from_the_learned_potentials": {"cell_angstrom": [10.5, 10.5, 29.0], "elements": "Si O Si Si Si O O Si O O Si O O O O O Si O Si O O O O Si O Si Si O O O O Si O O O Si Si Si O O O Si Si Si Si O Si O O O O O O Si O O Si O O O O O O O O O Si O O Si O O Hf Hf O O O O Hf O Hf O O O O O O O Hf O O O O Hf Hf O O O Hf Hf O O Hf Hf O O O Hf O O O O O O O Hf Hf O Hf O O O O O O O O Hf O Hf O Hf Hf O O Hf O Hf O Hf O Hf Hf O O O O Lu O O Gd Lu O O O O Lu O O Gd Lu Lu O Lu", "tags": "00010100000110000111010101100011010000111011011010101100001101001110101121222121112211121121222212212221221122112221221111221112121121122122111111111111111111111111", "positions_angstrom": [[4.517, 4.554, 6.159], [3.075, 4.313, 6.852], [4.161, 9.939, 6.176], [9.393, 4.659, 11.706], [8.043, 7.101, 6.242], [4.216, 0.494, 10.202], [4.951, 3.144, 5.502], [3.866, 0.668, 8.657], [1.1, 3.578, 8.519], [8.564, 9.489, 8.608], [5.426, 1.963, 6.52], [8.194, 8.892, 11.227], [7.744, 0.908, 12.35], [9.339, 2.092, 8.247], [1.422, 2.11, 6.412], [8.844, 5.83, 5.645], [1.598, 0.598, 6.992], [2.285, 6.549, 15.488], [4.032, 10.18, 11.594], [0.273, 5.448, 11.932], [9.036, 8.365, 6.304], [4.756, 4.745, 14.134], [6.899, 2.22, 7.085], [8.031, 1.901, 16.545], [2.257, 0.732, 8.471], [6.564, 5.796, 11.133], [9.347, 9.173, 10.047], [7.51, 6.721, 7.739], [4.508, 1.939, 7.873], [8.569, 0.456, 6.35], [7.342, 7.968, 20.135], [4.325, 7.315, 12.365], [5.689, 4.797, 7.266], [8.658, 2.573, 18.031], [2.621, 10.382, 5.957], [6.006, 6.187, 8.038], [9.541, 4.578, 6.361], [8.461, 1.982, 6.866], [6.055, 4.433, 11.804], [5.947, 5.97, 9.624], [0.041, 8.112, 10.011], [9.264, 9.726, 7.14], [6.294, 0.873, 13.097], [10.184, 8.631, 14.367], [1.624, 3.633, 6.966], [5.424, 8.363, 18.708], [8.761, 10.177, 12.115], [5.227, 0.574, 5.704], [5.866, 7.036, 11.961], [0.638, 4.596, 6.102], [8.19, 5.715, 11.264], [5.017, 7.252, 7.317], [5.445, 10.212, 12.334], [1.939, 5.199, 16.252], [9.304, 4.631, 7.994], [4.519, 5.859, 5.168], [5.155, 7.275, 5.691], [0.322, 10.137, 7.185], [9.342, 7.304, 14.591], [0.045, 5.344, 19.837], [6.736, 7.377, 5.307], [9.316, 9.757, 13.58], [4.384, 8.617, 5.27], [4.37, 9.854, 7.816], [3.295, 6.114, 11.945], [9.665, 3.618, 10.439], [2.61, 1.1, 13.916], [8.979, 3.137, 5.844], [3.465, 7.928, 20.174], [10.008, 3.449, 8.879], [3.4, 4.462, 16.391], [4.208, 7.736, 13.937], [3.588, 2.955, 22.312], [1.764, 6.594, 19.669], [8.831, 1.544, 21.826], [3.59, 1.582, 23.786], [1.841, 4.073, 22.01], [8.914, 7.878, 18.026], [0.089, 2.958, 22.307], [7.058, 3.164, 16.188], [5.26, 1.378, 19.65], [2.505, 2.722, 13.7], [5.336, 1.544, 21.826], [3.586, 6.842, 23.757], [3.599, 2.734, 20.179], [7.072, 5.445, 19.852], [6.931, 0.213, 19.831], [1.843, 9.329, 21.998], [5.36, 6.65, 19.692], [6.772, 5.755, 15.255], [7.088, 4.403, 23.83], [0.11, 7.958, 20.031], [3.585, 4.4, 23.832], [0.092, 8.213, 22.278], [5.336, 5.551, 23.396], [8.837, 4.07, 22.015], [5.572, 2.302, 13.131], [3.594, 9.639, 23.816], [8.841, 0.288, 23.404], [0.215, 9.052, 18.0], [5.336, 4.07, 22.02], [0.09, 4.403, 23.825], [7.091, 8.209, 22.282], [5.448, 10.128, 16.051], [0.088, 6.842, 23.75], [5.334, 6.798, 21.804], [1.959, 2.811, 18.232], [8.868, 6.528, 19.659], [5.346, 9.327, 22.001], [1.841, 6.802, 21.8], [3.61, 0.203, 20.029], [7.08, 2.776, 20.093], [7.086, 1.585, 23.787], [0.093, 9.64, 23.816], [0.09, 1.584, 23.777], [8.648, 1.412, 19.767], [3.592, 8.21, 22.28], [7.086, 6.843, 23.758], [6.97, 4.106, 18.276], [0.69, 4.219, 15.878], [1.617, 10.452, 18.424], [6.53, 0.389, 14.604], [8.832, 6.799, 21.801], [7.095, 9.64, 23.821], [9.274, 1.836, 15.574], [5.425, 5.497, 17.887], [0.031, 2.352, 20.052], [1.84, 5.551, 23.389], [0.292, 9.014, 15.921], [7.086, 2.956, 22.313], [4.003, 8.673, 16.547], [7.338, 9.25, 18.428], [8.838, 5.55, 23.391], [9.293, 10.294, 18.797], [3.579, 5.478, 19.751], [5.343, 0.288, 23.405], [1.844, 1.546, 21.824], [3.621, 4.026, 18.365], [8.841, 9.328, 21.999], [1.844, 0.288, 23.402], [4.821, 0.299, 17.86], [1.964, 1.472, 19.714], [3.539, 9.234, 18.544], [3.653, 0.258, 14.909], [2.896, 0.459, 12.42], [3.619, 8.588, 11.484], [1.123, 0.772, 14.413], [8.15, 6.897, 16.159], [9.026, 3.815, 13.085], [5.279, 2.897, 18.266], [3.983, 3.9, 12.485], [0.03, 3.914, 18.18], [1.022, 8.34, 13.456], [9.861, 0.031, 10.93], [1.664, 5.399, 17.894], [8.672, 5.281, 17.828], [4.714, 6.188, 15.592], [6.788, 8.596, 16.511], [7.283, 0.562, 17.099], [1.266, 7.24, 11.565], [6.802, 4.013, 14.016], [0.176, 2.732, 14.353], [1.906, 7.937, 18.129], [2.511, 8.693, 15.028]]}, "structure_after_r2SCAN": {"cell_angstrom": [10.5, 10.5, 29.0], "elements": "Si O Si Si Si O O Si O O Si O O O O O Si O Si O O O O Si O Si Si O O O O Si O O O Si Si Si O O O Si Si Si Si O Si O O O O O O Si O O Si O O O O O O O O O Si O O Si O O Hf Hf O O O O Hf O Hf O O O O O O O Hf O O O O Hf Hf O O O Hf Hf O O Hf Hf O O O Hf O O O O O O O Hf Hf O Hf O O O O O O O O Hf O Hf O Hf Hf O O Hf O Hf O Hf O Hf Hf O O O O Lu O O Gd Lu O O O O Lu O O Gd Lu Lu O Lu", "tags": "00010100000110000111010101100011010000111011011010101100001101001110101121222121112211121121222212212221221122112221221111221112121121122122111111111111111111111111", "positions_angstrom": [[4.517, 4.554, 6.159], [3.075, 4.313, 6.852], [4.161, 9.939, 6.176], [9.284, 4.682, 11.674], [8.043, 7.101, 6.242], [4.21, 0.542, 10.204], [4.951, 3.144, 5.502], [3.866, 0.668, 8.657], [1.1, 3.578, 8.519], [8.564, 9.489, 8.608], [5.426, 1.963, 6.52], [8.082, 8.919, 11.189], [7.529, 0.952, 12.214], [9.339, 2.092, 8.247], [1.422, 2.11, 6.412], [8.844, 5.83, 5.645], [1.598, 0.598, 6.992], [2.02, 6.615, 15.306], [3.892, 10.209, 11.557], [0.191, 5.407, 11.982], [9.036, 8.365, 6.304], [4.515, 4.711, 14.004], [6.899, 2.22, 7.085], [7.786, 1.96, 16.369], [2.257, 0.732, 8.471], [6.5, 5.877, 11.116], [9.277, 9.202, 10.053], [7.51, 6.721, 7.739], [4.508, 1.939, 7.873], [8.569, 0.456, 6.35], [7.084, 8.025, 19.928], [4.222, 7.361, 12.25], [5.689, 4.797, 7.266], [8.421, 2.659, 17.84], [2.621, 10.382, 5.957], [6.006, 6.187, 8.038], [9.541, 4.578, 6.361], [8.461, 1.982, 6.866], [5.96, 4.533, 11.789], [5.888, 6.015, 9.614], [-0.043, 8.137, 9.996], [9.264, 9.726, 7.14], [6.11, 0.951, 13.006], [9.963, 8.72, 14.27], [1.624, 3.633, 6.966], [5.165, 8.438, 18.54], [8.584, 10.241, 12.056], [5.227, 0.574, 5.704], [5.79, 7.132, 11.916], [0.638, 4.596, 6.102], [8.126, 5.767, 11.206], [5.017, 7.252, 7.317], [5.253, 10.212, 12.394], [1.662, 5.268, 16.074], [9.304, 4.631, 7.994], [4.519, 5.859, 5.168], [5.155, 7.275, 5.691], [0.322, 10.137, 7.185], [9.111, 7.394, 14.485], [-0.226, 5.423, 19.622], [6.736, 7.377, 5.307], [9.073, 9.867, 13.55], [4.384, 8.617, 5.27], [4.37, 9.854, 7.816], [3.24, 6.143, 11.775], [9.622, 3.638, 10.426], [2.385, 1.152, 13.77], [8.979, 3.137, 5.844], [3.203, 7.988, 19.964], [10.008, 3.449, 8.879], [3.115, 4.518, 16.215], [4.0, 7.743, 13.822], [3.324, 3.008, 22.078], [1.504, 6.655, 19.456], [8.568, 1.597, 21.593], [3.327, 1.635, 23.553], [1.577, 4.126, 21.776], [8.646, 7.951, 17.825], [-0.174, 3.011, 22.074], [6.796, 3.22, 16.038], [5.008, 1.447, 19.438], [2.281, 2.767, 13.506], [5.073, 1.597, 21.592], [3.322, 6.895, 23.524], [3.334, 2.803, 19.964], [6.803, 5.517, 19.632], [6.672, 0.289, 19.646], [1.58, 9.382, 21.764], [5.093, 6.711, 19.473], [6.509, 5.784, 15.116], [6.825, 4.456, 23.597], [-0.154, 8.023, 19.822], [3.322, 4.453, 23.598], [-0.172, 8.265, 22.044], [5.073, 5.604, 23.162], [8.573, 4.122, 21.782], [5.359, 2.356, 12.929], [3.331, 9.691, 23.582], [8.578, 0.341, 23.17], [-0.042, 9.116, 17.858], [5.073, 4.123, 21.786], [-0.173, 4.456, 23.591], [6.828, 8.262, 22.049], [5.195, 10.222, 15.886], [-0.176, 6.895, 23.516], [5.07, 6.85, 21.57], [1.692, 2.893, 18.038], [8.596, 6.588, 19.441], [5.082, 9.38, 21.767], [1.577, 6.855, 21.566], [3.356, 0.287, 19.813], [6.821, 2.846, 19.874], [6.822, 1.637, 23.554], [-0.171, 9.693, 23.582], [-0.173, 1.636, 23.544], [8.385, 1.482, 19.543], [3.329, 8.263, 22.046], [6.822, 6.896, 23.525], [6.704, 4.173, 18.064], [0.41, 4.286, 15.722], [1.349, 10.513, 18.257], [6.348, 0.619, 14.555], [8.569, 6.852, 21.567], [6.832, 9.692, 23.588], [9.036, 1.927, 15.405], [5.144, 5.556, 17.692], [-0.228, 2.422, 19.844], [1.576, 5.604, 23.155], [0.089, 9.087, 15.798], [6.822, 3.009, 22.079], [3.742, 8.775, 16.392], [7.074, 9.328, 18.248], [8.575, 5.603, 23.157], [9.039, 10.349, 18.643], [3.308, 5.548, 19.545], [5.08, 0.341, 23.171], [1.581, 1.599, 21.591], [3.358, 4.09, 18.176], [8.577, 9.38, 21.765], [1.58, 0.341, 23.168], [4.598, 0.365, 17.679], [1.699, 1.547, 19.495], [3.282, 9.305, 18.358], [3.445, 0.332, 14.757], [2.685, 0.464, 12.294], [3.514, 8.622, 11.376], [0.903, 0.84, 14.288], [7.854, 6.976, 15.99], [8.816, 3.835, 13.01], [5.012, 2.975, 18.077], [3.783, 3.92, 12.265], [-0.237, 3.992, 17.988], [0.791, 8.436, 13.342], [9.735, 0.081, 10.92], [1.386, 5.473, 17.708], [8.41, 5.35, 17.636], [4.456, 6.169, 15.4], [6.527, 8.69, 16.333], [7.055, 0.641, 16.989], [1.157, 7.23, 11.522], [6.56, 4.055, 13.889], [-0.044, 2.782, 14.205], [1.652, 8.007, 17.947], [2.297, 8.731, 14.884]]}, "run_times": ["melt and quench of 2 cells with the learned potential PET-MAD, 64 runs (164 atoms): 4,223 to 5,994 s each on 4 vCPUs (AMD EPYC).", "r²SCAN relaxation in VASP, 128 runs (164 atoms): 2,207 to 19,687 s each on 16 vCPUs (AMD EPYC, Intel Xeon).", "HSE06 single point in VASP, 4 runs (164 atoms): 1,446 to 2,193 s each on 16 vCPUs (AMD EPYC)."]}